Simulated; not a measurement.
{"formula": "SrCa2Te3", "space_group": "Immm", "property": "lattice thermal conductivity", "of": {"temperature_K": 300}, "method": {"name": "the phonons' Boltzmann equation with three-phonon, four-phonon and isotope scattering, and wave-like tunnelling between branches, on forces from r²SCAN+rVV10", "program": "The DFT code, phono3py 4.13 and FourPhonon 1.3, with our own scripts for the force constants", "known_error": "In our test of r²SCAN near 300 K on 44 crystals that are bonded in three dimensions, it lay typically 13% above single crystals' measured values and 50% above polycrystals', and one in ten was off by a factor of 2."}, "notes": ["Sr and Ca are ordered here on sites with like surroundings, over which a real sample may mix them at random. The conductivity is the ordered model's. Scattering by disorder is left out, so the disordered alloy's may be several times lower, above all where it mixes unlike masses.", "The conductivity is a mean over directions, for the perfect lattice as it is at 0 K, whether or not that survives to this temperature.", "The force constants were fitted to the forces in 156 randomly displaced supercells, with Born charges found by perturbation theory with r²SCAN.", "The strongest bonds set the cubic forces' share, which says little of a loosely held atom.", "The carriers' medians are weighted by the heat that each mode carries, and that of the free path needn't be the product of the other two. These medians follow whichever modes still carry the heat, so more scattering can raise them.", "Branches are counted from the lowest at each wavevector.", "The phonons' mesh has 2,210 wavevectors, and a listed mode's share of the heat is that of all its equivalent wavevectors together. The modes nearest Γ also stand for the longer waves that the mesh misses, so their shares, and those of the lowest frequencies, depend on the mesh.", "Tunnelling between branches is in the conductivity, and is left out of the shares of the heat and of the medians.", "An element's sites are numbered in the order in which the structure lists them.", "Wavevectors q are in the reciprocal axes of the conventional cell.", "The values leave out spin–orbit coupling.", "The remaining notes are on the crystal's structure and ground state.", "The gap in r²SCAN+rVV10 is typically 20 to 30% too narrow, by our tests.", "With spin–orbit coupling a gap in r²SCAN+rVV10 is usually too narrow, so it needn't be nearer the real one than the gap without."], "values": {"conductivity_W_per_m_K": 7.1, "conductivity_by_axis_W_per_m_K": {"a": 6.7, "b": 8.2, "c": 6.2}, "isotopically_pure_conductivity_W_per_m_K": 7.2, "conductivity_in_100_nm_grains_W_per_m_K": 4.1, "conductivity_by_axis_within_one_100_nm_grain_W_per_m_K": {"a": 4.1, "b": 5.0, "c": 3.4}, "frequency_below_which_heat_is_carried_in_100_nm_grains_cm-1": {"50%": 63, "90%": 103}, "percent_of_heat_by_the_lowest_three_branches_in_100_nm_grains": 55, "lattice_thermal_diffusivity_mm2_per_s": 5.9, "isochoric_heat_capacity_MJ_per_m3_K": 1.19, "heat_carriers": {"median_free_path_nm": 42, "median_speed_km_per_s": 1.9, "median_lifetime_ps": 19, "percent_of_heat_capacity_that_carries_half_the_heat": 2.9}, "frequency_below_which_heat_is_carried_cm-1": {"50%": 47, "90%": 92}, "percent_of_heat_by_frequency_cm-1": {"0 to 20": 22, "20 to 40": 21, "40 to 60": 21, "60 to 80": 19, "80 to 100": 10, "100 to 120": 3, "over 120": 4}, "percent_of_heat_by_branch": {"1": 39, "2": 18, "3": 14, "4": 7, "5": 5, "6": 4, "7 to 18": 14}, "modes_that_carry_the_most_heat": [{"branch": 1, "at": "q = (0, 1/13, 0)", "equivalent_wavevectors": 2, "frequency_cm-1": 8, "speed_km_per_s": 2.0, "lifetime_ps": 1600, "percent_of_heat": 2.8}, {"branch": 2, "at": "q = (0, 1/13, 0)", "equivalent_wavevectors": 2, "frequency_cm-1": 8, "speed_km_per_s": 2.0, "lifetime_ps": 1600, "percent_of_heat": 2.8}, {"branch": 1, "at": "q = (1/17, 0, 0)", "equivalent_wavevectors": 2, "frequency_cm-1": 9, "speed_km_per_s": 2.0, "lifetime_ps": 1300, "percent_of_heat": 2.7}, {"branch": 1, "at": "q = (0, 0, 1/5)", "equivalent_wavevectors": 2, "frequency_cm-1": 10, "speed_km_per_s": 2.0, "lifetime_ps": 1100, "percent_of_heat": 2.5}, {"branch": 1, "at": "q = (1/17, 1/13, 1/5)", "equivalent_wavevectors": 8, "frequency_cm-1": 16, "speed_km_per_s": 2.0, "lifetime_ps": 380, "percent_of_heat": 2.4}, {"branch": 1, "at": "q = (1/17, 0, 1/5)", "equivalent_wavevectors": 4, "frequency_cm-1": 13, "speed_km_per_s": 1.9, "lifetime_ps": 660, "percent_of_heat": 2.2}, {"branch": 2, "at": "q = (1/17, 0, 1/5)", "equivalent_wavevectors": 4, "frequency_cm-1": 13, "speed_km_per_s": 2.0, "lifetime_ps": 400, "percent_of_heat": 1.5}, {"branch": 1, "at": "q = (1/17, 2/13, 1/5)", "equivalent_wavevectors": 8, "frequency_cm-1": 21, "speed_km_per_s": 1.9, "lifetime_ps": 270, "percent_of_heat": 1.3}], "heat_capacity_weighted_anharmonic_linewidth_percent_of_frequency": 1.3, "cubic_forces_at_classical_thermal_displacements_percent_of_harmonic": 20, "four_phonon_percent_of_heat_carrying_phonons_scattering": 10, "tunnelling_percent_of_conductivity": 2}, "structure": {"cell": {"a": 4.561, "b": 6.472, "c": 13.688}, "sites": [["Sr", "2a", 0, 0, 0], ["Ca", "4i", 0, 0, 0.3345], ["Te", "2d", 0.5, 0, 0.5], ["Te", "4j", 0.5, 0, 0.1738]], "relaxed_in": "r²SCAN+rVV10", "starting_structure": "a calculated one from the Alexandria database"}, "ground_state": {"method": "r²SCAN+rVV10", "program": "dft", "energy_above_hull_meV_per_atom": 11, "magnetic_order": "none"}, "notes_on_the_results": {"notes": ["The conductivity would be 12% higher without four-phonon scattering, and 1% lower in the relaxation-time approximation.", "Our own correction for the longest sound waves, which phono3py's mesh samples poorly, gives 8% of the conductivity.", "The grains' walls are taken to scatter every phonon. The conductivity in grains includes 0.15 W/(m K) of tunnelling, which was calculated again with the walls' scattering added to the modes' widths. The values by axis within one grain include tunnelling.", "By the fitted force constants, the lowest optical mode at Γ is 69 cm⁻¹, moving the atoms mostly along b, with 69% of its kinetic energy on Te (35% on Te2 and 34% on Te1) and 26% on Sr; and the lowest mode of the waves that double the cell, at the zone-boundary point q = (0, 0, 1), is 43 cm⁻¹, moving the atoms mostly along b, with 62% of its kinetic energy on Te (46% on Te1 and 16% on Te2) and 32% on Sr. A mode can be low because its atoms are heavy, so these shares needn't show which atom is held most loosely.", "A separate calculation of its harmonic spectrum, by frozen waves, found no imaginary mode at its own wavevectors."]}, "run_times": {"this_property": ["Drawing of randomly displaced supercells: 1 s on 4 vCPUs (Intel Xeon).", "r²SCAN+rVV10 single point, 72 runs: from 8 s (18 atoms, 18 k-points) to 20 s (30 atoms, 8 k-points) on 16 vCPUs (AMD EPYC), summing to 14 min.", "r²SCAN+rVV10 single point, 88 runs: from 10 s (18 atoms, 2×2×2 k-mesh) to 28 s (24 atoms, 2×2×2 k-mesh) on 4 vCPUs (AMD EPYC), summing to 24 min.", "r²SCAN DFPT permittivity and Born charges with their ground state (6 atoms, 72 k-points, further k-points of its own for the field's response): 48 s on 4 vCPUs (AMD EPYC).", "phono3py and FourPhonon, phonon Boltzmann transport with three-phonon scattering and randomly sampled four-phonon processes, after a fit of force constants to given forces (6 atoms, 2,210 three-phonon q-points): 5.8 min on 16 vCPUs (Intel Xeon).", "Together these used 6.9 vCPU-hours."]}}